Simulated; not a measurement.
{"material": "Be(0001) on Hf-ended HfB₂(0001) (aluminium diboride structure)", "family": "metal films on borides", "design": {"metal": "Be(0001)", "substrate": "HfB2(0001):Hf"}, "interface": "Be(0001) on Hf-ended HfB₂(0001) (aluminium diboride structure)", "metal_structure": "hcp", "model": "A clean film on a clean face, at 0 K. It is strained to a common cell with at least six of its atoms to a layer, and never to a smaller one or a multiple of that, even where the two lattices match, so it usually meets the face at many different sites. The work of adhesion is the work to part them, or twice the metal's surface energy if that is less. The contact angle follows from it by the Young–Dupré equation.", "method": "r²SCAN+rVV10 with PAW at 450 eV, in the DFT code. The learned potential PET-MAD searched for the face's reconstruction and the film's placing, and DFT relaxed the lowest that it found, with the ceramic's lower half held and the film's outer layers rigid. There is no dipole correction. Each material's crystal and surface energy, and an insulator's band edges, were calculated once beforehand, and aren't among this design's timed runs.", "check_against_measurements": {"summary": "The work of adhesion was compared with published wetting, mostly read at second hand (Samsonov 1973, Passerone 2006 and 2007, and others). Nearly all is of liquid drops, whose works were divided by 0.78, the median ratio of the liquids' measured tensions to the calculated surface energies. On 18 pairs, changes were 1.21 J/m² off, against 1.36 for predicting none. All 18 were calculated to wet fully, though 13 were measured at over 90°, perhaps on oxidised faces. Each value is then twice the metal's surface energy, whatever the substrate. With one disputed pair, Cu on TiB₂, the method is no better than predicting no change. The height is unchecked. Those pairs are all on TiB₂, ZrB₂ and HfB₂, so the other borides are unchecked, as are films of Sb, Bi and compounds.", "properties": {"work of adhesion": {"bar": "missed, with an error in a change of 1.21 J/m² where at most 0.45 was allowed, and 55% of signs right where 80% were needed", "least_change_taken_as_resolved": "1.3 J/m²"}}}, "work_of_adhesion_J_per_m2": 3.99, "work_to_part_J_per_m2": 4.25, "work_to_part_before_sides_relax_J_per_m2": 4.49, "work_to_part_by_PET_MAD_J_per_m2": 4.06, "given_back_as_sides_relax_J_per_m2": {"film": 0.21, "ceramic": 0.03}, "contact_angle_degrees": 0, "metal_surface_energy_J_per_m2": 1.99, "ceramic_surface_energy_mean_of_both_faces_J_per_m2": 4.41, "first_layer_above_highest_ceramic_atom_angstrom": 2.2, "first_layer_to_nearest_ceramic_atom": {"Be–Hf": {"least_angstrom": 2.54, "mean_angstrom": 2.65, "film_atoms": 13, "film_atoms_near_the_least": 13, "near_means_within_angstrom": 0.35}, "Be–B": {"least_angstrom": 3.89, "mean_angstrom": 4.09, "film_atoms": 13, "film_atoms_near_the_least": 12, "near_means_within_angstrom": 0.35}}, "in_the_top_angstrom_of_a_cell_of_the_bare_face": "1 Hf", "area_angstrom2": 59.5, "film_principal_strains": [0.017, 0.017], "angle_as_laid_between_film_shortest_in_plane_bond_and_face_shortest_repeat_degrees": 5.2, "k_mesh": [4, 4, 1], "structure_relaxed_by_PET_MAD": {"cell_angstrom": [[-7.831, 2.713, 0.0], [-6.265, -5.425, 0.0], [0.0, 0.0, 27.298]], "elements": ["Hf", "Hf", "Hf", "Hf", "Hf", "Hf", "Hf", "B", "B", "B", "B", "B", "B", "B", "B", "B", "B", "B", "B", "B", "B", "Hf", "Hf", "Hf", "Hf", "Hf", "Hf", "Hf", "B", "B", "B", "B", "B", "B", "B", "B", "B", "B", "B", "B", "B", "B", "Hf", "Hf", "Hf", "Hf", "Hf", "Hf", "Hf", "B", "B", "B", "B", "B", "B", "B", "B", "B", "B", "B", "B", "B", "B", "Be", "Be", "Be", "Be", "Be", "Be", "Be", "Be", "Be", "Be", "Be", "Be", "Be", "Be", "Be", "Be", "Be", "Be", "Be", "Be", "Be", "Be", "Be", "Be", "Be", "Be", "Be", "Be", "Be", "Be", "Be", "Be", "Be", "Be", "Be", "Be", "Be", "Be", "Be", "Be", "Be", "Be", "Be", "Be", "Be", "Be", "Be", "Be", "Be", "Be", "Be", "Be"], "positions_angstrom": [[-10.957, -2.693, 14.057], [-9.399, -0.003, 14.023], [-7.816, -2.702, 14.042], [-6.276, 0.008, 14.031], [-4.709, -2.709, 14.04], [-3.131, 0.006, 14.205], [-7.821, 2.703, 14.043], [-4.688, 0.906, 12.376], [-9.398, -1.809, 12.352], [-7.837, -4.524, 12.374], [-6.262, -1.806, 12.35], [-12.528, -1.806, 12.361], [-3.136, -1.793, 12.372], [-7.832, 0.91, 12.347], [-9.396, -3.624, 12.376], [-7.831, -0.902, 12.354], [-6.267, -3.617, 12.353], [-4.69, -0.894, 12.374], [-10.965, -0.901, 12.352], [-1.577, -0.897, 12.373], [-6.262, 1.811, 12.356], [-10.962, -2.713, 10.627], [-9.4, 0.005, 10.623], [-7.833, -2.713, 10.625], [-6.261, 0.003, 10.624], [-4.698, -2.708, 10.624], [-3.133, 0.004, 10.63], [-0.003, 0.003, 10.625], [-4.698, 0.904, 8.891], [-9.397, -1.808, 8.891], [-7.831, -4.521, 8.891], [-6.265, -1.808, 8.891], [-12.529, -1.808, 8.891], [-3.132, -1.808, 8.891], [-7.831, 0.904, 8.891], [-9.397, -3.617, 8.891], [-7.831, -0.904, 8.891], [-6.265, -3.617, 8.891], [-4.698, -0.904, 8.891], [-10.963, -0.904, 8.891], [-1.566, -0.904, 8.891], [-6.265, 1.808, 8.891], [-10.963, -2.713, 7.114], [-9.397, -0.0, 7.114], [-7.831, -2.713, 7.114], [-6.265, -0.0, 7.114], [-4.698, -2.713, 7.114], [-3.132, -0.0, 7.114], [0.0, 0.0, 7.114], [-4.698, 0.905, 5.5], [-9.396, -1.808, 5.5], [-7.83, -4.521, 5.5], [-6.264, -1.808, 5.5], [-12.529, -1.808, 5.5], [-3.132, -1.808, 5.5], [-7.83, 0.905, 5.5], [-9.398, -3.617, 5.5], [-7.832, -0.905, 5.5], [-6.265, -3.617, 5.5], [-4.699, -0.905, 5.5], [-10.964, -0.905, 5.5], [-1.567, -0.905, 5.5], [-6.265, 1.808, 5.5], [-11.333, -1.114, 16.289], [-13.704, -0.984, 16.286], [-15.07, -2.86, 16.448], [-16.375, -4.623, 16.396], [-15.965, -0.841, 16.468], [-17.262, -2.612, 16.719], [-18.582, -4.379, 16.415], [-18.13, -0.59, 16.487], [-19.442, -2.361, 16.423], [-20.848, -4.287, 16.266], [-20.452, -0.354, 16.306], [-21.858, -2.172, 16.236], [-16.893, 1.294, 16.263], [-17.511, -5.261, 18.206], [-13.541, 0.36, 18.181], [-14.839, -1.515, 18.222], [-16.15, -3.41, 18.274], [-15.817, 0.588, 18.177], [-17.132, -1.269, 18.288], [-18.5, -3.191, 18.273], [-18.103, 0.812, 18.19], [-19.428, -1.081, 18.221], [-20.761, -2.972, 18.162], [-12.56, -1.713, 18.19], [-13.87, -3.602, 18.178], [-23.037, -2.759, 18.156], [-11.357, -1.162, 20.013], [-13.646, -0.953, 20.013], [-14.972, -2.831, 20.013], [-16.297, -4.709, 20.013], [-15.935, -0.744, 20.013], [-17.26, -2.622, 20.013], [-18.586, -4.5, 20.013], [-18.224, -0.536, 20.013], [-19.55, -2.414, 20.013], [-20.875, -4.292, 20.013], [-20.513, -0.327, 20.013], [-21.838, -2.205, 20.013], [-16.899, 1.342, 20.013], [-17.502, -5.266, 21.798], [-13.526, 0.369, 21.798], [-14.851, -1.51, 21.798], [-16.176, -3.388, 21.798], [-15.815, 0.577, 21.798], [-17.14, -1.301, 21.798], [-18.465, -3.179, 21.798], [-18.104, 0.786, 21.798], [-19.429, -1.092, 21.798], [-20.754, -2.97, 21.798], [-12.562, -1.718, 21.798], [-13.887, -3.596, 21.798], [-23.043, -2.762, 21.798]]}, "structure_relaxed_by_DFT": {"cell_angstrom": [[-7.831, 2.713, 0.0], [-6.265, -5.425, 0.0], [0.0, 0.0, 27.298]], "elements": ["Hf", "Hf", "Hf", "Hf", "Hf", "Hf", "Hf", "B", "B", "B", "B", "B", "B", "B", "B", "B", "B", "B", "B", "B", "B", "Hf", "Hf", "Hf", "Hf", "Hf", "Hf", "Hf", "B", "B", "B", "B", "B", "B", "B", "B", "B", "B", "B", "B", "B", "B", "Hf", "Hf", "Hf", "Hf", "Hf", "Hf", "Hf", "B", "B", "B", "B", "B", "B", "B", "B", "B", "B", "B", "B", "B", "B", "Be", "Be", "Be", "Be", "Be", "Be", "Be", "Be", "Be", "Be", "Be", "Be", "Be", "Be", "Be", "Be", "Be", "Be", "Be", "Be", "Be", "Be", "Be", "Be", "Be", "Be", "Be", "Be", "Be", "Be", "Be", "Be", "Be", "Be", "Be", "Be", "Be", "Be", "Be", "Be", "Be", "Be", "Be", "Be", "Be", "Be", "Be", "Be", "Be", "Be", "Be", "Be"], "positions_angstrom": [[-10.959, -2.697, 14.051], [-9.398, -0.005, 14.02], [-7.818, -2.709, 14.035], [-6.276, 0.008, 14.027], [-4.709, -2.714, 14.038], [-3.138, 0.002, 14.179], [-7.824, 2.703, 14.042], [-4.691, 0.906, 12.383], [-9.398, -1.81, 12.36], [-7.836, -4.527, 12.383], [-6.263, -1.808, 12.359], [-12.529, -1.807, 12.37], [-3.138, -1.799, 12.381], [-7.833, 0.908, 12.355], [-9.395, -3.623, 12.386], [-7.83, -0.904, 12.362], [-6.266, -3.618, 12.36], [-4.693, -0.896, 12.382], [-10.963, -0.902, 12.359], [-1.575, -0.901, 12.381], [-6.262, 1.81, 12.362], [-10.963, -2.715, 10.64], [-9.398, 0.004, 10.637], [-7.834, -2.715, 10.639], [-6.261, -0.0, 10.638], [-4.696, -2.71, 10.639], [-3.132, 0.002, 10.646], [-0.003, 0.002, 10.639], [-4.698, 0.904, 8.891], [-9.397, -1.808, 8.891], [-7.831, -4.521, 8.891], [-6.265, -1.808, 8.891], [-12.529, -1.808, 8.891], [-3.132, -1.808, 8.891], [-7.831, 0.904, 8.891], [-9.397, -3.617, 8.891], [-7.831, -0.904, 8.891], [-6.265, -3.617, 8.891], [-4.698, -0.904, 8.891], [-10.963, -0.904, 8.891], [-1.566, -0.904, 8.891], [-6.265, 1.808, 8.891], [-10.963, -2.713, 7.114], [-9.397, 0.0, 7.114], [-7.831, -2.713, 7.114], [-6.265, 0.0, 7.114], [-4.698, -2.713, 7.114], [-3.132, 0.0, 7.114], [0.0, 0.0, 7.114], [-4.698, 0.905, 5.5], [-9.396, -1.808, 5.5], [-7.83, -4.521, 5.5], [-6.264, -1.808, 5.5], [-12.529, -1.808, 5.5], [-3.132, -1.808, 5.5], [-7.83, 0.905, 5.5], [-9.398, -3.617, 5.5], [-7.832, -0.905, 5.5], [-6.265, -3.617, 5.5], [-4.699, -0.905, 5.5], [-10.964, -0.905, 5.5], [-1.567, -0.905, 5.5], [-6.265, 1.808, 5.5], [-11.325, -1.118, 16.295], [-13.713, -1.005, 16.293], [-15.088, -2.897, 16.433], [-16.401, -4.63, 16.386], [-15.955, -0.878, 16.448], [-17.264, -2.626, 16.716], [-18.593, -4.368, 16.412], [-18.106, -0.602, 16.468], [-19.426, -2.356, 16.412], [-20.84, -4.292, 16.255], [-20.443, -0.37, 16.302], [-21.867, -2.181, 16.23], [-16.881, 1.267, 16.252], [-17.512, -5.257, 18.215], [-13.536, 0.35, 18.19], [-14.849, -1.533, 18.228], [-16.156, -3.415, 18.287], [-15.812, 0.569, 18.175], [-17.126, -1.283, 18.295], [-18.496, -3.188, 18.286], [-18.1, 0.798, 18.2], [-19.412, -1.092, 18.226], [-20.751, -2.974, 18.159], [-12.556, -1.722, 18.201], [-13.868, -3.604, 18.187], [-23.043, -2.762, 18.152], [-11.354, -1.166, 20.022], [-13.643, -0.957, 20.022], [-14.968, -2.835, 20.022], [-16.293, -4.713, 20.022], [-15.932, -0.749, 20.022], [-17.257, -2.627, 20.022], [-18.582, -4.505, 20.022], [-18.221, -0.54, 20.022], [-19.546, -2.418, 20.022], [-20.871, -4.296, 20.022], [-20.51, -0.331, 20.022], [-21.835, -2.209, 20.022], [-16.896, 1.338, 20.022], [-17.498, -5.27, 21.807], [-13.522, 0.364, 21.807], [-14.847, -1.514, 21.807], [-16.173, -3.392, 21.807], [-15.811, 0.573, 21.807], [-17.136, -1.305, 21.807], [-18.462, -3.183, 21.807], [-18.1, 0.782, 21.807], [-19.426, -1.096, 21.807], [-20.751, -2.974, 21.807], [-12.558, -1.722, 21.807], [-13.884, -3.6, 21.807], [-23.04, -2.766, 21.807]]}, "work_of_adhesion_is_capped": "The calculated work to part is larger than the metal's own work of cohesion, so the work of adhesion is the latter. The work to part is the interface's, and a margin of under about 0.1 J/m² doesn't settle which would break first.", "run_times": ["search of a film's placings with PET-MAD (115 atoms): 59 s on 16 vCPUs (AMD EPYC).", "r²SCAN+rVV10 relaxation of a slab, 5 runs (52 to 115 atoms): 25 to 301 s each on 16 vCPUs (AMD EPYC, Intel Xeon)."]}